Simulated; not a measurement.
{"fragment": "OH", "formula": "HO", "covered_by": "CO*, 8 in the cell, or 7.8 a nm²", "face": "Ir(111)", "about": "Part of a network of reactions for the thermal atomic layer deposition of Ir on itself. The slab was cut from the crystal at rev-vdW-DF2's lattice (a = 3.859 Å), and is 11.1 Å thick, with its lowest 67% of atoms held. In rev-vdW-DF2's tests of this slab with Cl, CO and an adatom, a finer k-mesh than the energies' moved an energy of adsorption by up to 0.02 eV (1.0%), a wider cell (where the site was the same) by 0.05 eV (2.3%), and more held layers by 0.06 eV (2.9%), where the percentages are of those energies' mean size.", "method": "Plane-wave PAW DFT in our DFT code. rev-vdW-DF2 made the structures and vibrations, from starts that learned potentials proposed, and r²SCAN+rVV10, optB88-vdW and RPBE are single points on those structures. optB88-vdW is close kin to rev-vdW-DF2, so their agreement shows little. RPBE has no dispersion, so it binds large fragments too weakly, to the slab and to each other. A star marks what is adsorbed. Energies are electronic, with no zero-point energy unless they say so. PET-MAD ran with D3 dispersion. The slab is Ir96, with its lowest 64 atoms held, in a cell of 1.03 nm² by 27.5 Å, with a dipole correction. Its k-mesh is 2×2 shifted for structures and 3×3 shifted for energies, which are extrapolated from a Gaussian smearing of 0.2 eV. Each energy had a search for lower electronic states. rev-vdW-DF2's also tested for a magnet, and the other methods have spin only where it found one. In a bond or a structure the slab's atoms are marked (s) and the layer's (l), and z is from the slab's highest atom under the layer alone. Atoms count as bonded within 1.22 times the sum of their covalent radii plus 0.1 Å, and hollows of different stacking aren't told apart. Wavenumbers are with the slab held still, so by the reduced mass the stretch of a bond to one of its atoms is too low, by up to about half where that atom is much the lighter. The layer is held still too, so the stretch of a heavy atom's bond to one of its light atoms can be several times too low. The layer's copies are spectators, and whatever the equation names is added to them. Every structure has that same count, which stay whole on the slab but are arranged anew, and its energy is taken against the layer alone, as its own search arranged it, which needn't be the lowest way. What is added can squeeze the spectators into the rest of a small cell, which can cost more than on a wide face at this coverage. Only a metal atom that is added, bare or in a complex, may bond to spectators, and not if one of its ligands is their like. Any other bond to one counts as another species, and so as another step. Whether such a layer would form, or last at a process's temperature, isn't tested here.", "the_layer_alone_in_rev-vdW-DF2": {"copies_by_their_bonds": {"C to 1 Ir": 8}}, "known_errors": ["Against 9 binding energies of H, O and small molecules on Ru, Rh and Ir, derived from measurements, the mean absolute error was 0.33 eV (29% of the mean size) in rev-vdW-DF2, 0.49 (43%) in r²SCAN+rVV10, 0.33 (29%) in optB88-vdW and 0.29 (25%) in RPBE. In rev-vdW-DF2, all of them were too strong. RPBE's error is mostly that of NH₃ and two alkanes, which it binds too weakly or not at all. In rev-vdW-DF2, 7 differences between them of over 0.2 eV (0.61 on average) were 25% off, and 100% had the right sign. So rev-vdW-DF2 missed our pass mark (0.2 eV and 25%, with differences under 50% off and 85% right in sign). Trends between faces are barely tested. No measured case had a halogen, a precursor or a large ligand, or was on Mo or a compound.", "That check is of clean faces. Among spectators only two values were checked, water's binding among O on Ru and CO's barrier to burning among O on Rh (with 0.44 of a layer, against the measured 0.5), and the mean absolute error was 0.18 eV (20% of the mean size) in rev-vdW-DF2, 0.33 (37%) in r²SCAN+rVV10, 0.18 (21%) in optB88-vdW and 0.27 (30%) in RPBE. These are too few for a pass.", "A lower arrangement may exist. A fragment that is no step's reactant has seldom had such a start.", "Of 161 random states and tops on covered faces, a search twice as long from another seed found one lower by over 0.1 eV for 29 (18%), by 1.12 eV at most, and only a higher one for 25. It found one for 1 of the 2 that had none.", "In 14 random cases with no spin in the narrower cells, VASP's r²SCAN+rVV10 gave the saddles' heights over their two ends within 0.008 eV of this program's on average (1.0% of their mean size), and 0.04 eV at worst."], "search": "The learned potential PET-MAD relaxed 72 starts, and then 32 changes to the lowest. Some were set aside, as it bonded to a spectator (5 starts). Another learned potential relaxed the lowest again. DFT relaxed 5 of the proposed structures.", "reaction": "H2O(g) → OH* + 0.5 H2(g)", "its_energy_eV": {"covered": {"rev-vdW-DF2": 0.45, "r²SCAN+rVV10": 0.34, "optB88-vdW": 0.4, "RPBE": 1.06, "range": "0.72 eV, 128% of their mean size (0.11 eV without RPBE)", "signs": "agree"}, "clean": {"rev-vdW-DF2": 0.2, "r²SCAN+rVV10": 0.1, "optB88-vdW": 0.18, "RPBE": 0.67}}, "rise_from_the_clean_face_eV": {"rev-vdW-DF2": 0.25, "r²SCAN+rVV10": 0.24, "optB88-vdW": 0.22, "RPBE": 0.39, "range": "0.17 eV, 62% of their mean size (0.03 eV without RPBE)", "signs": "agree"}, "in_rev-vdW-DF2": {"bonded": "O to 1 Ir", "bonded_on_the_clean_face": "O to 2 Ir", "bonds_to_the_slab_Å": {"O1–Ir(s)": [2.0]}, "own_bonds_Å": {"O1–H2": 0.97}, "bader_charge_e": -0.42, "bader_charges_e": {"O1": -0.95, "H2": 0.53}, "work_function_eV": {"the_layer_alone": 6.23, "with_it": 6.23}, "wavenumbers_cm-1": "157 205 345 491 844 3635", "to_the_nearest_spectators_Å": ["H2–C(l) 2.49", "O1–C(l) 2.71", "O1–C(l) 2.83"], "structure_Å": "O1 0.00 0.00 1.82; H2 -0.56 0.70 2.21; Ir(s) 0.01 0.10 -0.17; C(l) -2.93 0.04 1.80; C(l) 1.14 -2.46 1.80; C(l) 2.82 0.08 1.78"}, "run_times": ["a search for a fragment's layers with the learned potential PET-MAD (136 atoms): 3,047 s on 16 vCPUs (AMD EPYC).", "anneals by molecular dynamics, and relaxations with a learned potential, and not DFT (112 atoms): 83 s on one shared H100.", "relaxations with a learned potential, and not DFT, 2 runs (112 to 114 atoms): 2 s each on one shared H100.", "rev-vdW-DF2 relaxation of a slab in our DFT code, 10 runs (112 to 114 atoms): 79 to 330 s each on 16 vCPUs (AMD EPYC, Intel Xeon).", "rev-vdW-DF2 single point on a slab in our DFT code, with a search for lower electronic states, 4 runs (112 to 114 atoms): 47 to 1,059 s each on 16 vCPUs (AMD EPYC, Intel Xeon).", "a search for a fragment's poses with the learned potential PET-MAD (98 atoms): 75 s on 16 vCPUs (AMD EPYC).", "a search for a fragment's poses among spectators with the learned potential PET-MAD (114 atoms): 304 s on 16 vCPUs (Intel Xeon).", "r²SCAN+rVV10 single point on a slab in our DFT code, with a search for lower electronic states, 2 runs (112 to 114 atoms): 268 to 358 s each on 16 vCPUs (AMD EPYC).", "optB88-vdW single point on a slab in our DFT code, with a search for lower electronic states, 2 runs (112 to 114 atoms): 72 to 188 s each on 16 vCPUs (AMD EPYC).", "RPBE single point on a slab in our DFT code, with a search for lower electronic states, 2 runs (112 to 114 atoms): 49 to 130 s each on 16 vCPUs (AMD EPYC, Intel Xeon).", "rev-vdW-DF2 force constants of an adsorbate by finite differences in our DFT code (114 atoms): 330 s on 16 vCPUs (AMD EPYC)."]}